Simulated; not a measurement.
{"formula": "Sc3ZnC", "space_group": "Pm-3m", "property": "plasma frequency and Fermi velocity", "method": {"name": "r²SCAN", "program": "The DFT code and BoltzTraP2 26.3.1", "known_error": "In our tests on 28 metals, its plasma frequencies missed the measured ones by 13% in the median and were mostly too high, most of all in the magnets Fe and FeSn, at 1.7 and 2.6 times the measured."}, "notes": ["BoltzTraP2 interpolated the bands from 110 irreducible k-points. The sums over the Fermi surface are at 300 K, without spin–orbit coupling. The plasma frequency is Drude's, unscreened. All electrons are taken to have one mean free path λ, which isn't calculated. Correlations that make electrons heavier are left out.", "These are the figures of the magnetic order that is given, and can change much with that order."], "caution": "The crystal's structure or ground state is in some doubt; see the notes after the results.", "values": {"plasma_frequency_eV": 2.39, "rms_fermi_velocity_1e5_m_per_s": 2.59, "resistivity_times_mean_free_path_1e-16_ohm_m2": 24.1, "spin_polarisation_of_current_percent": -85}, "structure": {"cell": {"a": 4.493}, "sites": [["Sc", "3c", 0, 0.5, 0.5], ["Zn", "1a", 0, 0, 0], ["C", "1b", 0.5, 0.5, 0.5]], "relaxed_in": "r²SCAN", "starting_structure": "a calculated one from the Open Quantum Materials Database"}, "ground_state": {"method": "r²SCAN", "program": "dft", "energy_above_hull_meV_per_atom": 9, "magnetic_order": "ferromagnetic"}, "notes_on_the_results": {"notes": ["The mean plasma frequency is 0.65 eV for the majority spin and 2.30 eV for the minority spin, which add in squares. In these sums the two spins have 0.15 and 0.44 states per eV and atom, with root-mean-square velocities of 1.41 and 2.87 × 10⁵ m/s. With one relaxation time, the current's spin polarisation is 85%, in favour of the minority spin.", "The remaining notes are on the crystal's structure and ground state.", "The crystal lies 9 meV per atom above another structure of this formula, one from OQMD in space group Imma.", "DFT often gives a metal weak moments that the real one lacks, so this one's may not be real."]}, "run_times": {"this_property": ["r²SCAN single point with band energies, 2 runs (5 atoms, 11×11×11 k-mesh, spin-polarised): 15 s (bands at 44 k-points) and 20 s (bands at 110 k-points) on 4 vCPUs (AMD EPYC).", "r²SCAN single point with band energies (5 atoms, 11×11×11 k-mesh, bands at 320 k-points, spin-polarised): 12 s on 16 vCPUs (AMD EPYC).", "BoltzTraP2, band interpolation and Boltzmann transport, 2 runs (5 atoms, 10 bands): 6 s (44 irreducible k-points) and 6 s (110 irreducible k-points) on 4 vCPUs (AMD EPYC).", "Together these used 6.3 vCPU-minutes."]}}